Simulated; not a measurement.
{"formula": "Cu8Al", "space_group": "I4/mmm", "property": "Bader charges", "method": {"name": "r²SCAN, with Bader's analysis of the density", "program": "our DFT code", "known_error": "In our tests on over 100 crystals, our DFT code's and VASP's mean charges of an element differed by 0.01 e in the median, and by about 0.3 e at most, in perchlorates, where our DFT code's match a calculation with all the electrons."}, "notes": ["Sites are numbered by element in the order of the structure's list, and are given only where an element's atoms differ by 0.05 e or more.", "A Bader charge is not an oxidation state: in a salt it's usually smaller, and in an alloy it also counts how the atoms share the space.", "Our own script averages the atoms' charges, and gives any maximum of the density on a bond between two like atoms of a non-metal or metalloid to those atoms.", "Electrons between the atoms, as in an electride, count as an atom's unless the density has a maximum there."], "structure": {"cell": {"a": 7.646, "c": 3.609}, "sites": [["Cu", "8h", 0.3323, 0.3323, 0], ["Cu", "8i", 0.3346, 0, 0], ["Al", "2a", 0, 0, 0]], "relaxed_in": "r²SCAN", "starting_structure": "a calculated one from the Alexandria database"}, "values": {"mean_charges_e": {"Cu": -0.21, "Al": 1.66}, "charges_of_unlike_sites_e": {"Cu1": -0.27, "Cu2": -0.14}, "mean_basin_volumes_Å3": {"Cu": 12.3, "Al": 6.9}}, "ground_state": {"method": "r²SCAN", "program": "our DFT code", "energy_above_hull_meV_per_atom": 6, "magnetic_order": "none"}, "run_times": {"this_property": ["Our DFT code, r²SCAN single point with Bader charges (9 atoms, 1,029 k-points): 26 s on 4 vCPUs (AMD EPYC)."]}}